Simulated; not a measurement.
{"formula": "BaCuZnGa2", "space_group": "I-4m2", "property": "relaxed structure and formation energy", "method": {"name": "r²SCAN", "program": "dft", "known_error": "On alloys and other crystals with few anions or none in our tests, it missed measured formation enthalpies by 0.05 eV per atom and volumes by 1.5% on average. Its competing phases and elements may have used any of our builds. Put on one zero, their energies agreed within 0.13 meV per atom in nine of ten, but about one magnetic run in fifty ended in another state."}, "notes": ["A learned potential took the relaxation's first steps, and DFT finished it. No distortion of lower symmetry was looked for, except any that an order of spins or orbitals brings, so the crystal may be unstable against one.", "The hull is built from a list of measured and predicted phases of these elements, in the same method. Most of those were relaxed by a learned potential and then loosely by DFT, which in a few left the potential's cell as it was.", "In our tests the cohesive energies of 22 transition metals missed by 0.4 eV per atom on average, and a compound carries its elements' errors in proportion.", "The states at the Fermi level are averaged over about 0.1 eV.", "The formation energy is relative to bcc Ba, fcc Cu, hcp Zn and α-Ga.", "Our list of phases has no other structure of this formula, so none was compared."], "values": {"formation_energy_eV_per_atom": -0.306, "energy_above_hull_meV_per_atom": 84, "cohesive_energy_eV_per_atom": 2.92, "band_gap_eV": 0.0, "states_at_fermi_level_per_eV_per_atom": 0.6, "unenhanced_sommerfeld_coefficient_mJ_per_K2_per_mol_of_atoms": 1.42, "density_g_per_cm3": 6.33, "volume_Å3_per_atom": 21.27, "magnetic_order": "none", "dimensions_of_bonding": 3, "is_polar": false, "nearest_neighbours_Å": {"Cu–Ga": 2.56, "Zn–Ga": 2.56, "Ba–Cu": 3.46}, "neighbours": {"Ba": "4 Cu at 3.46 Å, 4 Zn at 3.46 Å and 8 Ga at 3.48 Å", "Cu": "4 Ga at 2.56 Å, 4 Zn at 3.18 Å and 4 Ba at 3.46 Å", "Zn": "4 Ga at 2.56 Å, 4 Cu at 3.18 Å and 4 Ba at 3.46 Å", "Ga": "2 Cu at 2.56 Å, 2 Zn at 2.56 Å, 1 Ga at 2.80 Å and 4 Ba at 3.48 Å"}, "lowest_mixture_of_other_formulas": [{"formula": "BaGa2", "space_group": "P6/mmm", "share_of_atoms": 0.6, "formation_energy_eV_per_atom": -0.577, "structure_is_from": "the Materials Project"}, {"formula": "Cu5Zn8", "space_group": "I-43m", "share_of_atoms": 0.274, "formation_energy_eV_per_atom": -0.126, "structure_is_from": "the Materials Project"}, {"formula": "Cu3Zn", "space_group": "Pm-3m", "share_of_atoms": 0.126, "formation_energy_eV_per_atom": -0.076, "structure_is_by_analogy": true}], "energy_above_that_mixture_meV_per_atom": 84}, "structure": {"cell": {"a": 4.5, "c": 10.504}, "sites": [["Ba", "2a", 0, 0, 0], ["Cu", "2c", 0, 0.5, 0.25], ["Zn", "2d", 0, 0.5, 0.75], ["Ga", "4e", 0, 0, 0.3668]], "relaxed_in": "r²SCAN", "before_relaxation": {"source": "a calculated one from the Alexandria database", "space_group": "I-4m2", "cell": {"a": 4.576, "c": 10.492}, "sites": [["Ba", "2a", 0, 0, 0], ["Cu", "2c", 0, 0.5, 0.25], ["Zn", "2d", 0, 0.5, 0.75], ["Ga", "4e", 0, 0, 0.368]]}}, "notes_on_the_results": {"notes": ["No lower state came from starting with parallel spins."]}, "run_times": {"relaxation_and_ground_state": ["The learned potential PET-MAD, first guess at the structure, which DFT may not use (5 atoms): 15 s on 4 vCPUs (AMD EPYC).", "r²SCAN single point, 5 runs (5 atoms): from 5 s (288 k-points, light settings) to 14 s (864 k-points) on 4 vCPUs (AMD EPYC), summing to 48 s.", "r²SCAN relaxation (5 atoms, 400 k-points, 5 steps): 14 s on 4 vCPUs (AMD EPYC).", "r²SCAN single point with band energies (5 atoms, 400 k-points, bands at 199 k-points): 28 s on 4 vCPUs (AMD EPYC).", "Together these used 7.0 vCPU-minutes."]}}